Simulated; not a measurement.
{"material": "amorphous Sr₀.₆Sm₀.₄O₁.₂ on GaN", "family": "amorphous insulators on GaN and silicon carbide", "design": {"channel": "GaN", "host": "Sr", "guest": "Sm", "share": 0.4, "nitrogen": 0}, "what": "one periodic stack of partly crystallised Sr₀.₆Sm₀.₄O₁.₂ and GaN(0001), with two interfaces", "formula": "Ga120Sm18Sr27H18N120O63", "method": "Quenched from the melt with the learned potential PET-MAD, and partly relaxed in r²SCAN (our DFT code) with the channel's inner planes held. The barriers use this stack's line-up, HSE06 edges for the channel, and dielectric-dependent PBE0 edges for the vibrating glass. The channel is two mirrored halves, whose backs are capped with hydrogen and face each other across a gap.", "check_against_measurements": {"summary": "Barriers for holes were compared with 18 photoemission values from three groups, mostly of simple oxides on GaN. A change of insulator within one group's values was 0.63 eV off, against 1.03 eV for predicting no change, but among the metal oxides alone it was hardly better than predicting no change. Barriers for electrons failed the same check (1.6 eV off, no better than no change), and oxynitrides, the interface's own dipole and the other properties are unchecked.", "properties": {"barrier for holes": {"bar": "missed, with an error in a change of 0.63 eV, where 0.5 was allowed and predicting no change gives 1.03", "least_change_taken_as_resolved": "0.65 eV"}}, "failed": {"barrier for electrons": "an error in a change of 1.63 eV, against a bar of 0.50 and 1.60 for predicting no change"}}, "known_limit": "Against 12 measured cases on GaN and SiC, ten of this method's conduction edges were within about 0.8 eV, as often high as low. MgO's was about 3 eV too low, and that of an oxide of Al and Ti 1.5 eV too high. So a change in the barrier for electrons between insulators was no better than predicting none. Where our DFT code holds a lanthanide's 4f shell in the core, it uses pslibrary's PAW files with an added f projector. That projector was set by agreement with VASP, so a repeat in VASP isn't wholly independent.", "caveats": ["The learned potential treated Sm as Y. DFT has Sm with its 4f shell in the core, so the edges leave out any 4f levels.", "By our own rule, a cell is partly crystallised if its cations' strongest Bragg peak is over half a perfect crystal's. Glassy ones have 0.15 to 0.4 of it, and some lie between.", "The hybrid's gaps of these glasses can miss those of real films by about 2 eV either way. Silica's is 9.9 eV against a measured 8.9 (Afanas'ev and Stesmans, 2000), and MgO's barriers on GaN are 2.3 eV for holes and 0.1 for electrons, against a measured 1.2 and 2.8 (Supardan and colleagues, 2019)."], "quench_ps": 13.8, "partly_crystallised": true, "strongest_bragg_peak_of_the_cations": 0.611, "barriers_ev": {"electrons": 1.037, "holes": 0.439}, "r2scan_gap_at_one_k_point_ev": 2.149, "largest_force_left_ev_angstrom": 0.298, "structure_from_learned_potential": {"lattice_angstrom": [[9.567, 5.524, 0.0], [-9.567, 5.524, 0.0], [0.0, 0.0, 48.934]], "sites_fractional": [["Ga", 0.9946, 0.501, 0.5746], ["Ga", 0.165, 0.8353, 0.5646], ["Ga", 0.9974, 0.0129, 0.574], ["Ga", 0.1751, 0.3412, 0.5749], ["Ga", 0.3411, 0.6694, 0.5766], ["Ga", 0.3265, 0.1619, 0.5741], ["Ga", 0.512, 0.5023, 0.5745], ["Ga", 0.6637, 0.8375, 0.5744], ["Ga", 0.493, 0.9953, 0.5758], ["Ga", 0.667, 0.3335, 0.5752], ["Ga", 0.843, 0.6772, 0.5754], ["Ga", 0.8328, 0.1648, 0.5624], ["N", 0.1674, 0.666, 0.5616], ["N", 0.3341, 0.0018, 0.5591], ["N", 0.167, 0.1729, 0.5602], ["N", 0.3421, 0.5052, 0.5612], ["N", 0.4971, 0.8344, 0.5605], ["N", 0.4979, 0.3275, 0.5612], ["N", 0.6745, 0.6749, 0.5612], ["N", 0.8291, 0.9965, 0.5579], ["N", 0.6621, 0.1629, 0.5605], ["N", 0.8317, 0.5037, 0.5609], ["N", 0.0028, 0.8462, 0.5595], ["N", 0.0027, 0.3365, 0.5606], ["Ga", 0.1678, 0.6644, 0.5202], ["Ga", 0.3359, 0.0027, 0.5193], ["Ga", 0.1669, 0.1676, 0.5207], ["Ga", 0.3356, 0.5012, 0.5212], ["Ga", 0.4996, 0.8333, 0.521], ["Ga", 0.4995, 0.333, 0.5211], ["Ga", 0.6676, 0.6677, 0.5212], ["Ga", 0.8325, 0.9961, 0.5186], ["Ga", 0.6624, 0.1662, 0.5198], ["Ga", 0.8325, 0.5006, 0.5211], ["Ga", 0.9975, 0.8344, 0.5195], ["Ga", 0.004, 0.3367, 0.5196], ["N", 0.0, 0.5, 0.5072], ["N", 0.1667, 0.8333, 0.5072], ["N", 0.0, 0.0, 0.5072], ["N", 0.1667, 0.3333, 0.5072], ["N", 0.3333, 0.6667, 0.5072], ["N", 0.3333, 0.1667, 0.5072], ["N", 0.5, 0.5, 0.5072], ["N", 0.6667, 0.8333, 0.5072], ["N", 0.5, 0.0, 0.5072], ["N", 0.6667, 0.3333, 0.5072], ["N", 0.8333, 0.6667, 0.5072], ["N", 0.8333, 0.1667, 0.5072], ["Ga", 0.0, 0.5, 0.4672], ["Ga", 0.1667, 0.8333, 0.4672], ["Ga", 0.0, 0.0, 0.4672], ["Ga", 0.1667, 0.3333, 0.4672], ["Ga", 0.3333, 0.6667, 0.4672], ["Ga", 0.3333, 0.1667, 0.4672], ["Ga", 0.5, 0.5, 0.4672], ["Ga", 0.6667, 0.8333, 0.4672], ["Ga", 0.5, 0.0, 0.4672], ["Ga", 0.6667, 0.3333, 0.4672], ["Ga", 0.8333, 0.6667, 0.4672], ["Ga", 0.8333, 0.1667, 0.4672], ["N", 0.1667, 0.6667, 0.4541], ["N", 0.3333, 1.0, 0.4541], ["N", 0.1667, 0.1667, 0.4541], ["N", 0.3333, 0.5, 0.4541], ["N", 0.5, 0.8333, 0.4541], ["N", 0.5, 0.3333, 0.4541], ["N", 0.6667, 0.6667, 0.4541], ["N", 0.8333, 1.0, 0.4541], ["N", 0.6667, 0.1667, 0.4541], ["N", 0.8333, 0.5, 0.4541], ["N", 0.0, 0.8333, 0.4541], ["N", 1.0, 0.3333, 0.4541], ["Ga", 0.1667, 0.6667, 0.4142], ["Ga", 0.3333, 1.0, 0.4142], ["Ga", 0.1667, 0.1667, 0.4142], ["Ga", 0.3333, 0.5, 0.4142], ["Ga", 0.5, 0.8333, 0.4142], ["Ga", 0.5, 0.3333, 0.4142], ["Ga", 0.6667, 0.6667, 0.4142], ["Ga", 0.8333, 1.0, 0.4142], ["Ga", 0.6667, 0.1667, 0.4142], ["Ga", 0.8333, 0.5, 0.4142], ["Ga", 0.0, 0.8333, 0.4142], ["Ga", 1.0, 0.3333, 0.4142], ["N", 0.0, 0.5, 0.4011], ["N", 0.1667, 0.8333, 0.4011], ["N", 0.0, 0.0, 0.4011], ["N", 0.1667, 0.3333, 0.4011], ["N", 0.3333, 0.6667, 0.4011], ["N", 0.3333, 0.1667, 0.4011], ["N", 0.5, 0.5, 0.4011], ["N", 0.6667, 0.8333, 0.4011], ["N", 0.5, 0.0, 0.4011], ["N", 0.6667, 0.3333, 0.4011], ["N", 0.8333, 0.6667, 0.4011], ["N", 0.8333, 0.1667, 0.4011], ["Ga", 0.0, 0.5, 0.3611], ["Ga", 0.1667, 0.8333, 0.3611], ["Ga", 0.0, 0.0, 0.3611], ["Ga", 0.1667, 0.3333, 0.3611], ["Ga", 0.3333, 0.6667, 0.3611], ["Ga", 0.3333, 0.1667, 0.3611], ["Ga", 0.5, 0.5, 0.3611], ["Ga", 0.6667, 0.8333, 0.3611], ["Ga", 0.5, 0.0, 0.3611], ["Ga", 0.6667, 0.3333, 0.3611], ["Ga", 0.8333, 0.6667, 0.3611], ["Ga", 0.8333, 0.1667, 0.3611], ["N", 0.1667, 0.6667, 0.348], ["N", 0.3333, 1.0, 0.348], ["N", 0.1667, 0.1667, 0.348], ["N", 0.3333, 0.5, 0.348], ["N", 0.5, 0.8333, 0.348], ["N", 0.5, 0.3333, 0.348], ["N", 0.6667, 0.6667, 0.348], ["N", 0.8333, 1.0, 0.348], ["N", 0.6667, 0.1667, 0.348], ["N", 0.8333, 0.5, 0.348], ["N", 0.0, 0.8333, 0.348], ["N", 1.0, 0.3333, 0.348], ["H", 0.3333, 1.0, 0.3272], ["H", 0.1667, 0.1667, 0.3272], ["H", 0.3333, 0.5, 0.3272], ["H", 0.5, 0.8333, 0.3272], ["H", 0.6667, 0.6667, 0.3272], ["H", 0.6667, 0.1667, 0.3272], ["H", 0.8333, 0.5, 0.3272], ["H", 0.0, 0.8333, 0.3272], ["H", 1.0, 0.3333, 0.3272], ["Ga", 0.9946, 0.4868, 0.9979], ["Ga", 0.1744, 0.8453, 0.9982], ["Ga", 0.9944, 0.0016, 0.9994], ["Ga", 0.1876, 0.3418, 0.999], ["Ga", 0.3246, 0.671, 0.9973], ["Ga", 0.3347, 0.1653, 0.0054], ["Ga", 0.5108, 0.5201, 0.9987], ["Ga", 0.6522, 0.8083, 0.0014], ["Ga", 0.5163, 0.0048, 0.9996], ["Ga", 0.6664, 0.3492, 0.9989], ["Ga", 0.8568, 0.6714, 0.9977], ["Ga", 0.8363, 0.1695, 0.0072], ["N", 0.1574, 0.6667, 0.0116], ["N", 0.3483, 0.0051, 0.0138], ["N", 0.1663, 0.1649, 0.013], ["N", 0.3425, 0.5148, 0.013], ["N", 0.4973, 0.8301, 0.013], ["N", 0.4952, 0.3412, 0.0129], ["N", 0.6857, 0.6645, 0.0145], ["N", 0.821, 0.9922, 0.0127], ["N", 0.673, 0.18, 0.013], ["N", 0.839, 0.5007, 0.0132], ["N", 0.0086, 0.844, 0.013], ["N", 0.0115, 0.3303, 0.0135], ["Ga", 0.1654, 0.6667, 0.0518], ["Ga", 0.3344, 0.9988, 0.0536], ["Ga", 0.1654, 0.1665, 0.0533], ["Ga", 0.3354, 0.503, 0.0526], ["Ga", 0.4986, 0.8319, 0.0528], ["Ga", 0.5007, 0.336, 0.0533], ["Ga", 0.6695, 0.6655, 0.0535], ["Ga", 0.8317, 0.9969, 0.0536], ["Ga", 0.6653, 0.1684, 0.0535], ["Ga", 0.8348, 0.5011, 0.0526], ["Ga", 0.0007, 0.8337, 0.0525], ["Ga", 0.0036, 0.3359, 0.0537], ["N", 0.0, 0.5, 0.0662], ["N", 0.1667, 0.8333, 0.0662], ["N", 0.0, 0.0, 0.0662], ["N", 0.1667, 0.3333, 0.0662], ["N", 0.3333, 0.6667, 0.0662], ["N", 0.3333, 0.1667, 0.0662], ["N", 0.5, 0.5, 0.0662], ["N", 0.6667, 0.8333, 0.0662], ["N", 0.5, 0.0, 0.0662], ["N", 0.6667, 0.3333, 0.0662], ["N", 0.8333, 0.6667, 0.0662], ["N", 0.8333, 0.1667, 0.0662], ["Ga", 0.0, 0.5, 0.1061], ["Ga", 0.1667, 0.8333, 0.1061], ["Ga", 0.0, 0.0, 0.1061], ["Ga", 0.1667, 0.3333, 0.1061], ["Ga", 0.3333, 0.6667, 0.1061], ["Ga", 0.3333, 0.1667, 0.1061], ["Ga", 0.5, 0.5, 0.1061], ["Ga", 0.6667, 0.8333, 0.1061], ["Ga", 0.5, 0.0, 0.1061], ["Ga", 0.6667, 0.3333, 0.1061], ["Ga", 0.8333, 0.6667, 0.1061], ["Ga", 0.8333, 0.1667, 0.1061], ["N", 0.1667, 0.6667, 0.1192], ["N", 0.3333, 1.0, 0.1192], ["N", 0.1667, 0.1667, 0.1192], ["N", 0.3333, 0.5, 0.1192], ["N", 0.5, 0.8333, 0.1192], ["N", 0.5, 0.3333, 0.1192], ["N", 0.6667, 0.6667, 0.1192], ["N", 0.8333, 1.0, 0.1192], ["N", 0.6667, 0.1667, 0.1192], ["N", 0.8333, 0.5, 0.1192], ["N", 0.0, 0.8333, 0.1192], ["N", 1.0, 0.3333, 0.1192], ["Ga", 0.1667, 0.6667, 0.1592], ["Ga", 0.3333, 1.0, 0.1592], ["Ga", 0.1667, 0.1667, 0.1592], ["Ga", 0.3333, 0.5, 0.1592], ["Ga", 0.5, 0.8333, 0.1592], ["Ga", 0.5, 0.3333, 0.1592], ["Ga", 0.6667, 0.6667, 0.1592], ["Ga", 0.8333, 1.0, 0.1592], ["Ga", 0.6667, 0.1667, 0.1592], ["Ga", 0.8333, 0.5, 0.1592], ["Ga", 0.0, 0.8333, 0.1592], ["Ga", 1.0, 0.3333, 0.1592], ["N", 0.0, 0.5, 0.1723], ["N", 0.1667, 0.8333, 0.1723], ["N", 0.0, 0.0, 0.1723], ["N", 0.1667, 0.3333, 0.1723], ["N", 0.3333, 0.6667, 0.1723], ["N", 0.3333, 0.1667, 0.1723], ["N", 0.5, 0.5, 0.1723], ["N", 0.6667, 0.8333, 0.1723], ["N", 0.5, 0.0, 0.1723], ["N", 0.6667, 0.3333, 0.1723], ["N", 0.8333, 0.6667, 0.1723], ["N", 0.8333, 0.1667, 0.1723], ["Ga", 0.0, 0.5, 0.2123], ["Ga", 0.1667, 0.8333, 0.2123], ["Ga", 0.0, 0.0, 0.2123], ["Ga", 0.1667, 0.3333, 0.2123], ["Ga", 0.3333, 0.6667, 0.2123], ["Ga", 0.3333, 0.1667, 0.2123], ["Ga", 0.5, 0.5, 0.2123], ["Ga", 0.6667, 0.8333, 0.2123], ["Ga", 0.5, 0.0, 0.2123], ["Ga", 0.6667, 0.3333, 0.2123], ["Ga", 0.8333, 0.6667, 0.2123], ["Ga", 0.8333, 0.1667, 0.2123], ["N", 0.1667, 0.6667, 0.2254], ["N", 0.3333, 1.0, 0.2254], ["N", 0.1667, 0.1667, 0.2254], ["N", 0.3333, 0.5, 0.2254], ["N", 0.5, 0.8333, 0.2254], ["N", 0.5, 0.3333, 0.2254], ["N", 0.6667, 0.6667, 0.2254], ["N", 0.8333, 1.0, 0.2254], ["N", 0.6667, 0.1667, 0.2254], ["N", 0.8333, 0.5, 0.2254], ["N", 0.0, 0.8333, 0.2254], ["N", 1.0, 0.3333, 0.2254], ["H", 0.3333, 1.0, 0.2462], ["H", 0.1667, 0.1667, 0.2462], ["H", 0.3333, 0.5, 0.2462], ["H", 0.5, 0.8333, 0.2462], ["H", 0.6667, 0.6667, 0.2462], ["H", 0.6667, 0.1667, 0.2462], ["H", 0.8333, 0.5, 0.2462], ["H", 0.0, 0.8333, 0.2462], ["H", 1.0, 0.3333, 0.2462], ["O", 0.3259, 0.3151, 0.6599], ["Sm", 0.6755, 0.4799, 0.7136], ["Sm", 0.0407, 0.5758, 0.9323], ["O", 0.9579, 0.0093, 0.9631], ["O", 0.0487, 0.2234, 0.8463], ["O", 0.3496, 0.6679, 0.6142], ["O", 0.7144, 0.9059, 0.6738], ["O", 0.5178, 0.273, 0.6934], ["Sr", 0.2947, 0.9855, 0.7569], ["Sr", 0.7321, 0.2531, 0.76], ["O", 0.38, 0.158, 0.7894], ["Sr", 0.2747, 0.684, 0.8736], ["O", 0.1331, 0.3059, 0.7163], ["Sr", 0.1799, 0.105, 0.8209], ["Sr", 0.0387, 0.2394, 0.9385], ["Sr", 0.6926, 0.2397, 0.9368], ["O", 0.3912, 0.2322, 0.8544], ["Sm", 0.1508, 0.1643, 0.635], ["O", 0.6482, 0.7742, 0.7917], ["O", 0.1437, 0.6302, 0.7249], ["O", 0.279, 0.1113, 0.6104], ["Sm", 0.6122, 0.9111, 0.76], ["O", 0.1192, 0.1009, 0.9084], ["O", 0.8127, 0.0383, 0.7429], ["Sm", 0.6121, 0.7262, 0.6991], ["O", 0.4691, 0.7507, 0.7282], ["O", 0.6755, 0.2223, 0.8622], ["O", 0.5076, 0.4624, 0.9013], ["Sr", 0.8394, 0.2194, 0.6253], ["O", 0.4822, 0.8095, 0.9104], ["Sm", 0.5768, 0.121, 0.6979], ["O", 0.8507, 0.8258, 0.9115], ["Sr", 0.8311, 0.8487, 0.6374], ["O", 0.706, 0.5517, 0.8453], ["O", 0.6664, 0.0705, 0.7936], ["O", 0.5659, 0.5045, 0.61], ["Sr", 0.5876, 0.6822, 0.8412], ["Sm", 0.5962, 0.0057, 0.8812], ["O", 0.9658, 0.0602, 0.6085], ["O", 0.6619, 0.1173, 0.6574], ["O", 0.2201, 0.9305, 0.9644], ["O", 0.8154, 0.1162, 0.9087], ["Sm", 0.1555, 0.5159, 0.6369], ["Sm", 0.3728, 0.8936, 0.9377], ["O", 0.2457, 0.3605, 0.964], ["Sm", 0.988, 0.4686, 0.6967], ["O", 0.1384, 0.6583, 0.666], ["Sm", 0.9289, 0.9958, 0.8806], ["Sr", 0.0588, 0.1355, 0.7547], ["Sr", 0.817, 0.7271, 0.7717], ["O", 0.4841, 0.0783, 0.9111], ["O", 0.3371, 0.5298, 0.8475], ["Sr", 0.8256, 0.009, 0.8136], ["Sr", 0.2729, 0.512, 0.7436], ["O", 0.7804, 0.7203, 0.7228], ["Sm", 0.4507, 0.5228, 0.6426], ["Sm", 0.5344, 0.8905, 0.6427], ["O", 0.0028, 0.9572, 0.7881], ["Sr", 0.3787, 0.5629, 0.9346], ["O", 0.6844, 0.31, 0.6113], ["Sm", 0.316, 0.7531, 0.6965], ["Sm", 0.5991, 0.3745, 0.8718], ["O", 0.5687, 0.0083, 0.9637], ["Sr", 0.0105, 0.8177, 0.7001], ["Sr", 0.7896, 0.5212, 0.6385], ["O", 0.9878, 0.4843, 0.6116], ["O", 0.0665, 0.9659, 0.6593], ["Sr", 0.9425, 0.6726, 0.8616], ["O", 0.5172, 0.0361, 0.7397], ["O", 0.0039, 0.3354, 0.6622], ["O", 0.9234, 0.6915, 0.9616], ["O", 0.2119, 0.3635, 0.7852], ["O", 0.1582, 0.7904, 0.9116], ["O", 0.643, 0.3852, 0.964], ["Sr", 0.7068, 0.9027, 0.9382], ["O", 0.4484, 0.9781, 0.6121], ["O", 0.1953, 0.3615, 0.6124], ["Sr", 0.2761, 0.335, 0.8812], ["O", 0.7262, 0.925, 0.8577], ["O", 0.5765, 0.6789, 0.969], ["O", 0.4528, 0.4475, 0.7287], ["O", 0.8648, 0.5601, 0.6876], ["Sr", 0.2775, 0.0173, 0.8819], ["Sr", 0.7105, 0.5771, 0.9323], ["O", 0.419, 0.6743, 0.6691], ["O", 0.406, 0.9211, 0.8558], ["Sr", 0.1905, 0.8613, 0.635], ["O", 0.6304, 0.5864, 0.6687], ["O", 0.3878, 0.943, 0.6732], ["O", 0.0618, 0.5369, 0.845], ["O", 0.1874, 0.0544, 0.7244], ["O", 0.9131, 0.7201, 0.6104], ["O", 0.7929, 0.2858, 0.7128], ["O", 0.6618, 0.8706, 0.6109], ["Sm", 0.3091, 0.2648, 0.7037], ["O", 0.2841, 0.6845, 0.9609], ["Sr", 0.4871, 0.1894, 0.6395], ["Sr", 0.5159, 0.1103, 0.8234], ["Sr", 0.8871, 0.1302, 0.6959], ["O", 0.1398, 0.4711, 0.9092], ["O", 0.7005, 0.457, 0.7583], ["Sr", 0.918, 0.3355, 0.8757], ["Sr", 0.4727, 0.3944, 0.7777], ["Sm", 0.1541, 0.424, 0.8242], ["Sm", 0.045, 0.9051, 0.937], ["O", 0.8475, 0.485, 0.9051], ["O", 0.0467, 0.9256, 0.8562], ["O", 0.9508, 0.4067, 0.9631]]}, "structure_after_r2scan": {"lattice_angstrom": [[9.567, 5.524, 0.0], [-9.567, 5.524, 0.0], [0.0, 0.0, 48.934]], "sites_fractional": [["Ga", 0.0, 0.5048, 0.5759], ["Ga", 0.164, 0.8332, 0.5653], ["Ga", 0.9959, 0.0087, 0.5744], ["Ga", 0.1671, 0.3381, 0.5741], ["Ga", 0.3392, 0.6674, 0.5763], ["Ga", 0.3301, 0.161, 0.5731], ["Ga", 0.5034, 0.4884, 0.5738], ["Ga", 0.66, 0.8253, 0.5757], ["Ga", 0.4968, 0.996, 0.5742], ["Ga", 0.6736, 0.3357, 0.5742], ["Ga", 0.8403, 0.6723, 0.5755], ["Ga", 0.8304, 0.1611, 0.563], ["N", 0.1693, 0.6663, 0.561], ["N", 0.3334, 0.9978, 0.5589], ["N", 0.1664, 0.1704, 0.5605], ["N", 0.338, 0.5007, 0.5611], ["N", 0.4998, 0.8321, 0.5606], ["N", 0.501, 0.3221, 0.5596], ["N", 0.6685, 0.6635, 0.5615], ["N", 0.8252, 0.9909, 0.5589], ["N", 0.6632, 0.163, 0.5595], ["N", 0.8375, 0.5054, 0.5605], ["N", 0.0011, 0.8432, 0.5598], ["N", 0.9971, 0.3349, 0.5603], ["Ga", 0.1677, 0.6644, 0.5203], ["Ga", 0.3354, 0.0018, 0.5194], ["Ga", 0.1669, 0.1674, 0.5209], ["Ga", 0.3351, 0.5007, 0.5213], ["Ga", 0.5002, 0.8329, 0.5212], ["Ga", 0.5003, 0.3323, 0.5205], ["Ga", 0.6669, 0.6661, 0.5215], ["Ga", 0.8318, 0.9951, 0.5192], ["Ga", 0.663, 0.1665, 0.5196], ["Ga", 0.8338, 0.501, 0.5211], ["Ga", 0.9975, 0.8342, 0.5199], ["Ga", 0.0027, 0.3367, 0.5199], ["N", 0.0, 0.5, 0.5072], ["N", 0.1667, 0.8333, 0.5072], ["N", 0.0, 0.0, 0.5072], ["N", 0.1667, 0.3333, 0.5072], ["N", 0.3333, 0.6667, 0.5072], ["N", 0.3333, 0.1667, 0.5072], ["N", 0.5, 0.5, 0.5072], ["N", 0.6667, 0.8333, 0.5072], ["N", 0.5, 0.0, 0.5072], ["N", 0.6667, 0.3333, 0.5072], ["N", 0.8333, 0.6667, 0.5072], ["N", 0.8333, 0.1667, 0.5072], ["Ga", 0.0, 0.5, 0.4672], ["Ga", 0.1667, 0.8333, 0.4672], ["Ga", 0.0, 0.0, 0.4672], ["Ga", 0.1667, 0.3333, 0.4672], ["Ga", 0.3333, 0.6667, 0.4672], ["Ga", 0.3333, 0.1667, 0.4672], ["Ga", 0.5, 0.5, 0.4672], ["Ga", 0.6667, 0.8333, 0.4672], ["Ga", 0.5, 0.0, 0.4672], ["Ga", 0.6667, 0.3333, 0.4672], ["Ga", 0.8333, 0.6667, 0.4672], ["Ga", 0.8333, 0.1667, 0.4672], ["N", 0.1667, 0.6667, 0.4541], ["N", 0.3333, 1.0, 0.4541], ["N", 0.1667, 0.1667, 0.4541], ["N", 0.3333, 0.5, 0.4541], ["N", 0.5, 0.8333, 0.4541], ["N", 0.5, 0.3333, 0.4541], ["N", 0.6667, 0.6667, 0.4541], ["N", 0.8333, 1.0, 0.4541], ["N", 0.6667, 0.1667, 0.4541], ["N", 0.8333, 0.5, 0.4541], ["N", 0.0, 0.8333, 0.4541], ["N", 1.0, 0.3333, 0.4541], ["Ga", 0.1667, 0.6667, 0.4142], ["Ga", 0.3333, 1.0, 0.4142], ["Ga", 0.1667, 0.1667, 0.4142], ["Ga", 0.3333, 0.5, 0.4142], ["Ga", 0.5, 0.8333, 0.4142], ["Ga", 0.5, 0.3333, 0.4142], ["Ga", 0.6667, 0.6667, 0.4142], ["Ga", 0.8333, 1.0, 0.4142], ["Ga", 0.6667, 0.1667, 0.4142], ["Ga", 0.8333, 0.5, 0.4142], ["Ga", 0.0, 0.8333, 0.4142], ["Ga", 1.0, 0.3333, 0.4142], ["N", 0.0, 0.5, 0.4011], ["N", 0.1667, 0.8333, 0.4011], ["N", 0.0, 0.0, 0.4011], ["N", 0.1667, 0.3333, 0.4011], ["N", 0.3333, 0.6667, 0.4011], ["N", 0.3333, 0.1667, 0.4011], ["N", 0.5, 0.5, 0.4011], ["N", 0.6667, 0.8333, 0.4011], ["N", 0.5, 0.0, 0.4011], ["N", 0.6667, 0.3333, 0.4011], ["N", 0.8333, 0.6667, 0.4011], ["N", 0.8333, 0.1667, 0.4011], ["Ga", 0.0, 0.5, 0.3611], ["Ga", 0.1667, 0.8333, 0.3611], ["Ga", 0.0, 0.0, 0.3611], ["Ga", 0.1667, 0.3333, 0.3611], ["Ga", 0.3333, 0.6667, 0.3611], ["Ga", 0.3333, 0.1667, 0.3611], ["Ga", 0.5, 0.5, 0.3611], ["Ga", 0.6667, 0.8333, 0.3611], ["Ga", 0.5, 0.0, 0.3611], ["Ga", 0.6667, 0.3333, 0.3611], ["Ga", 0.8333, 0.6667, 0.3611], ["Ga", 0.8333, 0.1667, 0.3611], ["N", 0.1667, 0.6667, 0.348], ["N", 0.3333, 1.0, 0.348], ["N", 0.1667, 0.1667, 0.348], ["N", 0.3333, 0.5, 0.348], ["N", 0.5, 0.8333, 0.348], ["N", 0.5, 0.3333, 0.348], ["N", 0.6667, 0.6667, 0.348], ["N", 0.8333, 1.0, 0.348], ["N", 0.6667, 0.1667, 0.348], ["N", 0.8333, 0.5, 0.348], ["N", 0.0, 0.8333, 0.348], ["N", 1.0, 0.3333, 0.348], ["H", 0.3333, 1.0, 0.3272], ["H", 0.1667, 0.1667, 0.3272], ["H", 0.3333, 0.5, 0.3272], ["H", 0.5, 0.8333, 0.3272], ["H", 0.6667, 0.6667, 0.3272], ["H", 0.6667, 0.1667, 0.3272], ["H", 0.8333, 0.5, 0.3272], ["H", 0.0, 0.8333, 0.3272], ["H", 1.0, 0.3333, 0.3272], ["Ga", 0.9897, 0.4813, 0.9987], ["Ga", 0.1704, 0.8409, 0.9993], ["Ga", 0.9901, 0.9977, 0.9994], ["Ga", 0.1825, 0.3373, 0.9992], ["Ga", 0.3202, 0.6652, 0.9976], ["Ga", 0.3327, 0.1641, 0.0048], ["Ga", 0.5079, 0.5173, 0.9993], ["Ga", 0.6501, 0.8071, 0.0013], ["Ga", 0.5136, 0.0015, 0.9997], ["Ga", 0.6632, 0.3438, 0.9988], ["Ga", 0.8512, 0.667, 0.9981], ["Ga", 0.8347, 0.1693, 0.0058], ["N", 0.154, 0.6627, 0.012], ["N", 0.3459, 0.0034, 0.0137], ["N", 0.1633, 0.161, 0.013], ["N", 0.3389, 0.51, 0.0131], ["N", 0.4936, 0.8261, 0.013], ["N", 0.4933, 0.3392, 0.013], ["N", 0.6826, 0.6632, 0.0147], ["N", 0.8184, 0.9913, 0.0128], ["N", 0.67, 0.1762, 0.013], ["N", 0.8348, 0.4968, 0.0134], ["N", 0.0042, 0.8399, 0.0131], ["N", 0.0097, 0.3281, 0.0141], ["Ga", 0.1647, 0.6659, 0.052], ["Ga", 0.3346, 0.9991, 0.0534], ["Ga", 0.165, 0.166, 0.0531], ["Ga", 0.3346, 0.5023, 0.0526], ["Ga", 0.4982, 0.8315, 0.0527], ["Ga", 0.5002, 0.3357, 0.0531], ["Ga", 0.6694, 0.6656, 0.0536], ["Ga", 0.8312, 0.9974, 0.0533], ["Ga", 0.6655, 0.1683, 0.0533], ["Ga", 0.834, 0.5005, 0.0526], ["Ga", 1.0, 0.8334, 0.0526], ["Ga", 0.003, 0.3349, 0.0537], ["N", 0.0, 0.5, 0.0662], ["N", 0.1667, 0.8333, 0.0662], ["N", 0.0, 0.0, 0.0662], ["N", 0.1667, 0.3333, 0.0662], ["N", 0.3333, 0.6667, 0.0662], ["N", 0.3333, 0.1667, 0.0662], ["N", 0.5, 0.5, 0.0662], ["N", 0.6667, 0.8333, 0.0662], ["N", 0.5, 0.0, 0.0662], ["N", 0.6667, 0.3333, 0.0662], ["N", 0.8333, 0.6667, 0.0662], ["N", 0.8333, 0.1667, 0.0662], ["Ga", 0.0, 0.5, 0.1061], ["Ga", 0.1667, 0.8333, 0.1061], ["Ga", 0.0, 0.0, 0.1061], ["Ga", 0.1667, 0.3333, 0.1061], ["Ga", 0.3333, 0.6667, 0.1061], ["Ga", 0.3333, 0.1667, 0.1061], ["Ga", 0.5, 0.5, 0.1061], ["Ga", 0.6667, 0.8333, 0.1061], ["Ga", 0.5, 0.0, 0.1061], ["Ga", 0.6667, 0.3333, 0.1061], ["Ga", 0.8333, 0.6667, 0.1061], ["Ga", 0.8333, 0.1667, 0.1061], ["N", 0.1667, 0.6667, 0.1192], ["N", 0.3333, 1.0, 0.1192], ["N", 0.1667, 0.1667, 0.1192], ["N", 0.3333, 0.5, 0.1192], ["N", 0.5, 0.8333, 0.1192], ["N", 0.5, 0.3333, 0.1192], ["N", 0.6667, 0.6667, 0.1192], ["N", 0.8333, 1.0, 0.1192], ["N", 0.6667, 0.1667, 0.1192], ["N", 0.8333, 0.5, 0.1192], ["N", 0.0, 0.8333, 0.1192], ["N", 1.0, 0.3333, 0.1192], ["Ga", 0.1667, 0.6667, 0.1592], ["Ga", 0.3333, 1.0, 0.1592], ["Ga", 0.1667, 0.1667, 0.1592], ["Ga", 0.3333, 0.5, 0.1592], ["Ga", 0.5, 0.8333, 0.1592], ["Ga", 0.5, 0.3333, 0.1592], ["Ga", 0.6667, 0.6667, 0.1592], ["Ga", 0.8333, 1.0, 0.1592], ["Ga", 0.6667, 0.1667, 0.1592], ["Ga", 0.8333, 0.5, 0.1592], ["Ga", 0.0, 0.8333, 0.1592], ["Ga", 1.0, 0.3333, 0.1592], ["N", 0.0, 0.5, 0.1723], ["N", 0.1667, 0.8333, 0.1723], ["N", 0.0, 0.0, 0.1723], ["N", 0.1667, 0.3333, 0.1723], ["N", 0.3333, 0.6667, 0.1723], ["N", 0.3333, 0.1667, 0.1723], ["N", 0.5, 0.5, 0.1723], ["N", 0.6667, 0.8333, 0.1723], ["N", 0.5, 0.0, 0.1723], ["N", 0.6667, 0.3333, 0.1723], ["N", 0.8333, 0.6667, 0.1723], ["N", 0.8333, 0.1667, 0.1723], ["Ga", 0.0, 0.5, 0.2123], ["Ga", 0.1667, 0.8333, 0.2123], ["Ga", 0.0, 0.0, 0.2123], ["Ga", 0.1667, 0.3333, 0.2123], ["Ga", 0.3333, 0.6667, 0.2123], ["Ga", 0.3333, 0.1667, 0.2123], ["Ga", 0.5, 0.5, 0.2123], ["Ga", 0.6667, 0.8333, 0.2123], ["Ga", 0.5, 0.0, 0.2123], ["Ga", 0.6667, 0.3333, 0.2123], ["Ga", 0.8333, 0.6667, 0.2123], ["Ga", 0.8333, 0.1667, 0.2123], ["N", 0.1667, 0.6667, 0.2254], ["N", 0.3333, 1.0, 0.2254], ["N", 0.1667, 0.1667, 0.2254], ["N", 0.3333, 0.5, 0.2254], ["N", 0.5, 0.8333, 0.2254], ["N", 0.5, 0.3333, 0.2254], ["N", 0.6667, 0.6667, 0.2254], ["N", 0.8333, 1.0, 0.2254], ["N", 0.6667, 0.1667, 0.2254], ["N", 0.8333, 0.5, 0.2254], ["N", 0.0, 0.8333, 0.2254], ["N", 1.0, 0.3333, 0.2254], ["H", 0.3333, 1.0, 0.2462], ["H", 0.1667, 0.1667, 0.2462], ["H", 0.3333, 0.5, 0.2462], ["H", 0.5, 0.8333, 0.2462], ["H", 0.6667, 0.6667, 0.2462], ["H", 0.6667, 0.1667, 0.2462], ["H", 0.8333, 0.5, 0.2462], ["H", 0.0, 0.8333, 0.2462], ["H", 1.0, 0.3333, 0.2462], ["O", 0.3, 0.3713, 0.6592], ["Sm", 0.6805, 0.482, 0.7159], ["Sm", 0.0262, 0.5601, 0.9329], ["O", 0.9456, 0.9998, 0.9632], ["O", 0.0292, 0.2071, 0.8468], ["O", 0.3527, 0.6715, 0.6133], ["O", 0.7415, 0.927, 0.6749], ["O", 0.507, 0.2905, 0.6884], ["Sr", 0.2515, 0.9566, 0.7553], ["Sr", 0.7753, 0.2907, 0.7643], ["O", 0.3438, 0.1255, 0.7889], ["Sr", 0.2574, 0.6705, 0.8739], ["O", 0.1199, 0.3346, 0.7179], ["Sr", 0.1554, 0.0873, 0.8198], ["Sr", 0.0278, 0.2251, 0.938], ["Sr", 0.6812, 0.2257, 0.9361], ["O", 0.3738, 0.2188, 0.8533], ["Sm", 0.1678, 0.175, 0.6332], ["O", 0.6295, 0.7829, 0.7923], ["O", 0.1555, 0.6739, 0.7316], ["O", 0.2941, 0.112, 0.6095], ["Sm", 0.5976, 0.9219, 0.7592], ["O", 0.1079, 0.0909, 0.9077], ["O", 0.7981, 0.0749, 0.7414], ["Sm", 0.6246, 0.7381, 0.6998], ["O", 0.4706, 0.7409, 0.7297], ["O", 0.6646, 0.2094, 0.8599], ["O", 0.4883, 0.4436, 0.9028], ["Sr", 0.8741, 0.2455, 0.6243], ["O", 0.4678, 0.792, 0.91], ["Sm", 0.5715, 0.1408, 0.6978], ["O", 0.8328, 0.8069, 0.9108], ["Sr", 0.8487, 0.8517, 0.6396], ["O", 0.6922, 0.5457, 0.8449], ["O", 0.6556, 0.0896, 0.7922], ["O", 0.5153, 0.4414, 0.6089], ["Sr", 0.5696, 0.6721, 0.8395], ["Sm", 0.5823, 0.9916, 0.8795], ["O", 0.9647, 0.0522, 0.6091], ["O", 0.688, 0.1435, 0.6591], ["O", 0.209, 0.918, 0.965], ["O", 0.8035, 0.1035, 0.9083], ["Sm", 0.1829, 0.5212, 0.6428], ["Sm", 0.3623, 0.8829, 0.9377], ["O", 0.2335, 0.3486, 0.964], ["Sm", 0.0044, 0.4973, 0.7021], ["O", 0.1509, 0.6733, 0.6698], ["Sm", 0.9148, 0.9835, 0.8789], ["Sr", 0.0413, 0.1402, 0.7538], ["Sr", 0.7952, 0.72, 0.7753], ["O", 0.4721, 0.0711, 0.9102], ["O", 0.3216, 0.5175, 0.8488], ["Sr", 0.804, 0.0112, 0.813], ["Sr", 0.2791, 0.5247, 0.7468], ["O", 0.7839, 0.7266, 0.727], ["Sm", 0.4857, 0.5675, 0.6391], ["Sm", 0.558, 0.913, 0.6441], ["O", 0.9703, 0.9598, 0.7878], ["Sr", 0.3673, 0.5482, 0.9345], ["O", 0.7171, 0.3278, 0.6097], ["Sm", 0.3356, 0.7896, 0.7013], ["Sm", 0.586, 0.3618, 0.8717], ["O", 0.5654, 0.0013, 0.9639], ["Sr", 0.0064, 0.8359, 0.7014], ["Sr", 0.8385, 0.5278, 0.6418], ["O", 0.0187, 0.5123, 0.6129], ["O", 0.0887, 0.9792, 0.6595], ["Sr", 0.9262, 0.6592, 0.8623], ["O", 0.4571, 0.9882, 0.7325], ["O", 0.9855, 0.3641, 0.6645], ["O", 0.9079, 0.6763, 0.9619], ["O", 0.2006, 0.3523, 0.7845], ["O", 0.1457, 0.777, 0.9105], ["O", 0.6318, 0.3685, 0.9638], ["Sr", 0.6942, 0.8884, 0.9372], ["O", 0.4797, 0.9999, 0.6108], ["O", 0.1487, 0.346, 0.6107], ["Sr", 0.2618, 0.3214, 0.8813], ["O", 0.7089, 0.9091, 0.8559], ["O", 0.5696, 0.6707, 0.969], ["O", 0.4441, 0.4442, 0.7303], ["O", 0.8788, 0.5884, 0.6904], ["Sr", 0.2634, 0.0041, 0.8806], ["Sr", 0.6938, 0.5605, 0.9327], ["O", 0.4372, 0.7068, 0.67], ["O", 0.3858, 0.9048, 0.8544], ["Sr", 0.2143, 0.8714, 0.637], ["O", 0.6607, 0.6162, 0.6661], ["O", 0.4043, 0.9656, 0.6697], ["O", 0.0425, 0.5259, 0.8453], ["O", 0.1724, 0.0677, 0.7246], ["O", 0.9005, 0.7106, 0.6105], ["O", 0.7778, 0.3243, 0.7165], ["O", 0.6489, 0.8146, 0.6131], ["Sm", 0.2966, 0.2818, 0.702], ["O", 0.2725, 0.6675, 0.9614], ["Sr", 0.5133, 0.2149, 0.6356], ["Sr", 0.4914, 0.0993, 0.822], ["Sr", 0.878, 0.1573, 0.6946], ["O", 0.1254, 0.4532, 0.9089], ["O", 0.6901, 0.4522, 0.7626], ["Sr", 0.9026, 0.3213, 0.8756], ["Sr", 0.4494, 0.3639, 0.7771], ["Sm", 0.1383, 0.4116, 0.8241], ["Sm", 0.0333, 0.8925, 0.9362], ["O", 0.8281, 0.4651, 0.9052], ["O", 0.037, 0.9086, 0.8551], ["O", 0.9338, 0.386, 0.9649]]}, "definitions": "The barrier for holes is the channel's valence edge less the insulator's, and that for electrons is the insulator's conduction edge less the channel's. By our own rule, the glass's valence edge passes over one filled level for every 20 anions, which in oxides usually puts it 0.2 to 0.7 eV under the highest, and with nitrogen can put it further. Its conduction edge passes over up to as many empty levels that are spread over fewer than ten atoms.", "run_times": ["r²SCAN and HSE06 on the channel's crystal in our DFT code (4 atoms): 11 s on 16 vCPUs (Intel Xeon).", "melt, quench and vibrations of the glass with PET-MAD, 6 runs (99 atoms): 731 to 2,179 s each on 4 vCPUs (AMD EPYC, Intel Xeon).", "r²SCAN relaxation of the glass in our DFT code, 6 runs (99 atoms): 181 to 901 s each on 16 vCPUs (Intel Xeon).", "levels of the glass in our DFT code, once with HSE06 and twice with dielectric-dependent PBE0, 6 runs (99 atoms): 535 to 1,713 s each on 16 vCPUs (Intel Xeon).", "melt and quench of the insulator on the channel with PET-MAD, 10 runs (276 atoms): 466 to 3,354 s each on 16 vCPUs (AMD EPYC, Intel Xeon).", "r²SCAN relaxation of the stack in our DFT code, 10 runs (366 atoms): 627 to 1,033 s each on 16 vCPUs (Intel Xeon)."]}